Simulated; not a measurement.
{"formula": "TlBiS2", "space_group": "R-3m", "property": "the gap in a hybrid whose share of exact exchange follows the crystal's screening", "method": {"name": "a dielectric-dependent hybrid, starting from the crystal as relaxed in r²SCAN+rVV10", "program": "dft", "run_in": "DD-r²SCANH", "by_quantity": ["band gap: DD-r²SCANH; without spin–orbit coupling, which may invert its bands"], "in_general": "DD-r²SCANH is r²SCAN with a share 1/ε∞ of exact exchange at every range. Elements beyond Ni bring spin–orbit coupling, except beside some lanthanides. Zero-point motion, narrowing wide gaps by up to 1 eV, is omitted. Allowing for both, over 39 solids (Riemelmoser et al., 2026, Nat. Commun. 17, 8323) its mean error was 0.1 eV for gaps under 4.5 eV and 0.4 above. HSE06 rivals it only below 2 eV. The DFT code gives the permittivity and the levels, and our own scripts find the band edges among them.", "caveats": ["This hybrid has no fitted number, but its authors chose r²SCAN as its base by agreement with measured band gaps, and this crystal may have been among those compared."]}, "caution": "Some of these results are doubtful; see the notes after them.", "structure": {"cell": {"a": 4.095, "c": 22.098}, "sites": [["Tl", "3a", 0, 0, 0], ["Bi", "3b", 0, 0, 0.5], ["S", "6c", 0, 0, 0.2376]], "relaxed_in": "r²SCAN+rVV10", "starting_structure": "a measured one from the Crystallography Open Database"}, "values": {"band_gap_by_DD-r²SCANH_in_eV": null, "excess_of_the_least_direct_gap_over_the_band_gap_by_DD-r²SCANH_in_eV": null, "electronic_permittivity_by_r²SCAN": 13.0}, "notes_on_the_results": {"notes": ["The DFT code calculated the crystal as relaxed in r²SCAN+rVV10, with no atom moved, in the dielectric-dependent hybrid DD-r²SCANH, which here is r²SCAN with 7.7% exact exchange at every range.", "That share is the inverse of the electronic permittivity, which by perturbation theory in r²SCAN is 13.0, the mean of the principal values 12.6, 13.2 and 13.2.", "Band gap in DD-r²SCANH, without spin–orbit coupling: 0.92 eV, direct, at Γ.", "The gap with the coupling isn't given. The coupling leaves r²SCAN with a gap of only 0.11 eV, so this calculation can't rule out that it inverts the bands, which this hybrid would misjudge."]}, "run_times": {"this_calculation": ["r²SCAN DFPT permittivity and Born charges with their ground state (4 atoms, 392 k-points, 392-point k-mesh for the density and further k-points of its own for the field's response): 15 s on 16 vCPUs (AMD EPYC).", "r²SCAN-based global hybrid single point (4 atoms, 196 k-points): 20 s on 16 vCPUs (Intel Xeon).", "r²SCAN-based global hybrid single point with band energies (4 atoms, 196 k-points, bands at 1 k-point): 17 s on 16 vCPUs (AMD EPYC).", "r²SCAN+SOC single point with band energies (4 atoms, 108 k-points, with a search for the band edges over many further k-points): 4 s on 16 vCPUs (AMD EPYC).", "Together these used 15 vCPU-minutes."]}}